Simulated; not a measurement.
{"formula": "Zr2Ni2In", "space_group": "P4/mbm", "property": "surface energy and work function", "of": {"face": "(1 1 0)", "terminations": ["2 In, with Zr at 0.83 Å beneath it as cut", "Zr, with Ni at 0.44 Å beneath it as cut"]}, "method": {"name": "r²SCAN on a slab", "program": "dft", "known_error": "In our r²SCAN tests, work functions were 0.2 eV too low on average and up to 0.7 (37 faces of 16 crystals), and five elements' mean surface energies within 21% of measurement; compounds' are untested."}, "notes": ["The slab has no spin, so any moment that Ni would take up at the face is left out.", "The surface stress is rough: in our test on one face of a metal, it went from 0.8 to 1.9 N/m with the mesh and the thickness.", "The cut breaks 23.7 Zr–In (3.15 Å), 11.9 Ni–In (2.84 Å) and 11.9 Zr–Ni (2.68 Å) bonds per nm², for the two new faces together.", "The slab's two sides differ, so its energy and stress are their means, and any pair of numbers is in the order of the terminations.", "The slab is bare and stoichiometric. A learned potential (PET-OMat) chose its cut and starting positions, from which r²SCAN relaxed it, with its middle held. A reconstruction may have been missed, and no other thickness was tried."], "values": {"mean_surface_energy_J_per_m2": 1.9, "work_function_eV": [4.49, 3.51], "mean_tensile_surface_stress_averaged_over_directions_N_per_m": 1.4, "outer_atoms_move_out_from_slab_middle_A": [{"In": -0.07}, {"Zr": -0.28}]}, "structure": {"cell": {"a": 7.178, "c": 3.323}, "sites": [["Zr", "4g", 0.1678, 0.6678, 0], ["Ni", "4h", 0.3751, 0.8751, 0.5], ["In", "2b", 0, 0, 0.5]], "relaxed_in": "r²SCAN", "starting_structure": "a calculated one from the Materials Project", "slab": {"atoms": 30, "thickness_A": 15.2, "surface_cell": {"a": 3.32, "b": 10.15, "gamma": 90.0}}}, "ground_state": {"method": "r²SCAN", "program": "dft", "energy_above_hull_meV_per_atom": 0, "magnetic_order": "none"}, "notes_on_the_results": {"notes": ["Another cut of this face gives 1.89 J/m², as the mean of its two sides.", "Another cut of this face gives 1.87 J/m²."]}, "run_times": {"this_property": ["The learned potential PET-OMat, first guess at the structure, which DFT may not use (10 atoms): 8 s on 4 vCPUs (Intel Xeon).", "The learned potential PET-OMat, screening and relaxations of candidate slabs, 3 runs (at most 112 atoms): from 44 s (1 face) to 3.5 min (10 faces) on 16 vCPUs (AMD EPYC), summing to 5.1 min.", "r²SCAN relaxation in a fixed cell, 5 runs (cell with vacuum): from 33 s (20 atoms, 66 k-points, 5 steps) to 3.5 min (60 atoms, 22 k-points, 5 steps) on 16 vCPUs, summing to 8.3 min.", "r²SCAN single point, 9 runs: from 18 s (10 atoms, 1,360 k-points) to 2.4 min (60 atoms, 51 k-points, cell with vacuum) on 16 vCPUs (AMD EPYC), summing to 9.2 min.", "Together these used 6.0 vCPU-hours.", "These runs were for 5 cuts of its faces together."]}}